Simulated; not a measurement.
{"formula": "Sc2HfNb3N6", "space_group": "C2/m", "property": "orbital make-up of the electronic states", "method": {"name": "r²SCAN, with Löwdin's projections of the states", "program": "our DFT code", "known_error": "In our tests on 61 crystals, our DFT code and VASP agreed within 0.05 eV on a centre and 1 point on a share nine times in ten, but another choice of orbitals often changes a share by 10 to 60% of itself, and typically moves a centre by 0.1 eV, or by 0.3 for an early metal's d and 0.7 for a metal's p."}, "notes": ["Our DFT code projects the states on free atoms' orbitals, made orthogonal by Löwdin's method, and our own script averages over energy, so counts and shares are approximate.", "A shell's centre is the mean energy of the middle 80% of its filled states, over all its element's atoms, and its marks are the means around their 10% and 90% points. Its count includes its share of the bonds, so a formally empty shell has one too.", "What a shell has below the lowest energy that is counted, as in the 2s bands of N, O and F, is left out, so its count can be short.", "Energies are from the Fermi level, and states are counted down to −12 eV. A shell may have gaps between its marks, so its centre is a mean and needn't be a level. Weight in a distant band can pull a mark far out, and the centre too.", "Densities of states are of both spins, and are converged to about 5%, except beside narrow peaks and in dips. Those at the Fermi level are averaged over about 0.1 eV, so beside a steep edge they take in its tail.", "The rest of the states lies in shells that aren't named, such as most elements' outer s, or in no orbital, as between the atoms. Most metals' empty p shells aren't projected on, so their neighbours' counts and shares take in part of that weight.", "The d shell of Sc is wide enough to take in part of the neighbours' states, so its weight in the filled states and at the Fermi level can be too high.", "These states are calculated without spin–orbit coupling, which would split Hf 5d."], "structure": {"cell": {"a": 5.422, "b": 9.378, "c": 5.486, "beta": 108.97}, "sites": [["Sc", "4g", 0, 0.3335, 0], ["Hf", "2a", 0, 0, 0], ["Nb", "2d", 0, 0.5, 0.5], ["Nb", "4h", 0, 0.1778, 0.5], ["N", "4i", 0.2478, 0, 0.7458], ["N", "8j", 0.2466, 0.1653, 0.2422]], "relaxed_in": "r²SCAN", "starting_structure": "a calculated one from the Alexandria database"}, "values": {"filled_shells": {"Sc 3d": {"electrons_per_atom": 1.6, "centre_eV": -4.64, "lower_mark_eV": -6.9, "upper_mark_eV": -1.0}, "Hf 5d": {"electrons_per_atom": 2.2, "centre_eV": -5.26, "lower_mark_eV": -7.2, "upper_mark_eV": -1.4}, "Nb 4d": {"electrons_per_atom": 3.5, "centre_eV": -4.05, "lower_mark_eV": -7.0, "upper_mark_eV": -0.5}, "N 2p": {"electrons_per_atom": 4.1, "centre_eV": -5.51, "lower_mark_eV": -7.1, "upper_mark_eV": -3.4}}, "states_at_the_fermi_level_per_eV_per_atom": 0.3, "mean_states_per_eV_per_atom_in_ranges_from_the_fermi_level": {"−1.5 to 0 eV": 0.27, "−0.3 to 0 eV": 0.26, "0 to 0.3 eV": 0.35, "0 to 1.5 eV": 0.38}, "shares_at_the_fermi_level_percent": {"Nb 4d": 62, "N 2p": 18, "Sc 3d": 13, "Hf 5d": 3, "the rest": 3}, "states_at_the_fermi_level_per_eV_per_atom_of_its_element": {"Sc 3d": 0.24, "Hf 5d": 0.11, "Nb 4d": 0.74, "N 2p": 0.11}}, "ground_state": {"method": "r²SCAN", "program": "our DFT code", "energy_above_hull_meV_per_atom": 105, "magnetic_order": "none"}, "notes_on_the_results": {"notes": ["Within 1.5 eV of the Fermi level the density of states, per eV and atom and averaged over about 0.1 eV, is highest (0.51) at the upper end of that range. Within 1.5 eV of the Fermi level it is lowest (0.22) at −0.35 eV."]}, "run_times": {"this_property": ["Our DFT code, r²SCAN single point with density of states (12 atoms, 448 k-points, 2,925-point k-mesh for the density of states): 42 s on 16 vCPUs (AMD EPYC)."]}}